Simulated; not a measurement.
{"formula": "Na2UBr6", "space_group": "P-3m1", "property": "orbital make-up of the electronic states", "method": {"name": "r²SCAN+U (U = 1 eV on uranium), with Löwdin's projections of the states", "program": "dft", "known_error": "We haven't tested it with a U on an f shell, and without a U another choice of orbitals often changes a share by 10 to 60% of itself, and typically moves a centre by 0.1 eV, or by 0.3 for an early metal's d and 0.7 for a metal's p."}, "notes": ["The DFT code projects the states on free atoms' orbitals, made orthogonal by Löwdin's method, and our own script averages over energy, so counts and shares are approximate.", "A shell's centre is the mean energy of the middle 80% of its filled states, over all its element's atoms, and its marks are the means around their 10% and 90% points. Its count includes its share of the bonds, so a formally empty shell has one too.", "Energies are from the valence-band top, and states are counted down to −12 eV, or −17 for U 6d and Br 4p. A shell may have gaps between its marks, so its centre is a mean and needn't be a level. Weight in a distant band can pull a mark far out, and the centre too.", "The U lowers the filled states of the shell that it acts on and raises the empty ones, so these figures depend on its size.", "In reality the 5f states of U are much changed by spin–orbit coupling and by correlation, which are left out, so their figures are only a rough guide.", "The shares of the highest filled and the lowest empty state are means over any states that are degenerate with them. Those within 0.3 eV can differ, since a flatter band nearby can outweigh that state.", "The rest of the states lies in shells that aren't named, such as most elements' outer s, or in no orbital, as between the atoms. Most metals' empty p shells aren't projected on, so their neighbours' counts and shares take in part of that weight.", "The d shell of U is wide enough to take in part of the neighbours' states, so its weight in the filled states can be too high.", "These states are calculated without spin–orbit coupling, which would split Br 4p.", "The remaining notes are on the crystal's structure and ground state.", "A real form can lie above another if it is made at high pressure or temperature. DFT can also misrank two forms, as r²SCAN puts rutile above anatase, and hcp Co above bcc.", "The ground state's moments on uranium are the spins alone, without the orbital moments that spin–orbit coupling brings. The real moments on uranium, and their order, may be quite different, or they may vanish.", "In our tests on UO₂, CeO₂ and CeF₃, the gap in r²SCAN+U was about 1 to 3 eV too narrow (against the measured gaps in Chen and Kaltsoyannis, J. Phys. Chem. C 126, 11426, 2022; Lukens et al., Chemical Science, 2023; and Itoh et al., Journal of Luminescence, 2009).", "With spin–orbit coupling a gap in r²SCAN+U is usually too narrow, so it needn't be nearer the real one than the gap without.", "r²SCAN+U can choose the wrong magnetic order, or give one to a crystal that really has none."], "caution": "The crystal's structure or ground state is in some doubt; see the notes after the results.", "structure": {"cell": {"a": 12.527, "c": 6.575}, "sites": [["Na", "6g", 0.3378, 0, 0], ["U", "1a", 0, 0, 0], ["U", "2d", "1/3", "2/3", 0.4994], ["Br", "6i", 0.1067, 0.8933, 0.239], ["Br", "6i", 0.2272, 0.7728, 0.7395], ["Br", "6i", 0.4393, 0.5607, 0.2559]], "relaxed_in": "r²SCAN+U (U = 1 eV on uranium)", "starting_structure": "a measured one from the Crystallography Open Database"}, "values": {"filled_shells": {"U 6d": {"electrons_per_atom": 2.2, "centre_eV": null, "lower_mark_eV": null, "upper_mark_eV": -1.7}, "U 5f": {"electrons_per_atom": 2.8, "centre_eV": -0.66, "lower_mark_eV": -1.8, "upper_mark_eV": 0.0}, "Br 4p": {"electrons_per_atom": 5.4, "centre_eV": -1.7, "lower_mark_eV": -2.8, "upper_mark_eV": -0.9}}, "shares_within_0.3_eV_of_the_valence_band_top_percent": {"U 5f": 76, "Br 4p": 23, "the rest": 1}, "shares_within_0.3_eV_of_the_conduction_band_bottom_percent": {"U 5f": 87, "Br 4p": 11, "the rest": 2}, "shares_of_the_highest_filled_state_percent": {"U 5f": 70, "Br 4p": 29, "the rest": 1}, "shares_of_the_lowest_empty_state_percent": {"U 5f": 93, "Br 4p": 6, "the rest": 1}, "other_spins_edge_below_the_valence_band_top_eV": 0.7, "other_spins_edge_above_the_conduction_band_bottom_eV": 1.04, "top_and_bottom_have_opposite_spins": false}, "ground_state": {"method": "r²SCAN+U", "program": "dft", "energy_above_hull_meV_per_atom": 10, "magnetic_order": "ferromagnetic", "kind_of_order_is_decided_in_this_method": false}, "notes_on_the_results": {"notes": ["Part of U 6d lies far down, among the s bands, which pull its lower mark down to −13.9 eV, and can pull its centre too, which comes out at −4.00 eV, so neither is given as a value.", "The remaining notes are on the crystal's structure and ground state.", "The crystal lies 10 meV per atom above another structure of this formula, one built by analogy with a form of Li₂UBr₆, in space group P-31m.", "The magnetic order is undecided, since the lowest states are too close to rank with confidence.", "An order of the f orbitals shifts atoms by up to 0.02 Å, which is averaged out in the structure that is given.", "The electrons with a U may settle in several states, and this is the lowest that a search found in this cell."]}, "run_times": {"this_property": ["r²SCAN+U single point with density of states (27 atoms, 36 k-points, 225-point k-mesh for the density of states, spin-polarised): 3.0 min on 16 vCPUs (AMD EPYC)."]}}